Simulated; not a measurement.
{"formula": "NH4GaF4", "space_group": "I4/mcm", "property": "relaxed structure and formation energy", "method": {"name": "r²SCAN+rVV10", "program": "dft", "known_error": "On layered crystals in our tests, it missed measured formation enthalpies by 0.08 eV per atom and volumes by 1.9% on average; but in 131 F-rich crystals, r²SCAN+rVV10, mostly without a U, made every volume smaller than the measured one, by 6% on average. Its competing phases and elements may have used any of our builds. Put on one zero, their energies agreed within 0.13 meV per atom in nine of ten, but about one magnetic run in fifty ended in another state."}, "notes": ["The hull is built from a list of measured and predicted phases of these elements, in the same method. Most of those were relaxed by a learned potential and then loosely by DFT, which in a few left the potential's cell as it was.", "The formation energy leaves out zero-point energy, which matters with so much hydrogen, and in our tests those of compounds rich in N–H bonds lay 0.06 to 0.19 eV per atom below their measured enthalpies.", "A label such as F1 counts that element's sites, in the structure's order.", "A real form can lie above another if it is made at high pressure or temperature. DFT can also misrank two forms, as r²SCAN puts rutile above anatase, and hcp Co above bcc.", "The gap in r²SCAN+rVV10 is typically 20 to 30% too narrow, by our tests."], "caution": "Some of these results are doubtful; see the notes after them.", "structure": {"cell": {"a": 5.218, "c": 12.646}, "sites": [["N", "4b", 0, 0.5, 0.25], ["H", "16l", 0.1123, 0.6123, 0.2026], ["Ga", "4c", 0, 0, 0], ["F", "8f", 0, 0, 0.1452], ["F", "8h", 0.1825, 0.6825, 0]], "relaxed_in": "r²SCAN+rVV10", "before_relaxation": {"source": "a calculated one from the Materials Project", "space_group": "I4/mcm", "cell": {"a": 5.246, "c": 12.712}, "sites": [["N", "4b", 0, 0.5, 0.25], ["H", "16l", 0.1118, 0.6118, 0.2028], ["Ga", "4c", 0, 0, 0], ["F", "8f", 0, 0, 0.1453], ["F", "8h", 0.1839, 0.6839, 0]]}}, "values": {"formation_energy_eV_per_atom": -1.77, "energy_above_hull_meV_per_atom": 26, "cohesive_energy_eV_per_atom": 3.84, "band_gap_eV": 6.39, "gap_is_direct": true, "least_direct_gap_eV": 6.39, "density_g_per_cm3": 3.16, "volume_Å3_per_atom": 8.61, "magnetic_order": "none", "dimensions_of_bonding": 2, "is_polar": false, "nearest_neighbours_Å": {"N–H": 1.02, "Ga–F": 1.84}, "neighbours": {"N": "4 H at 1.02 Å", "H": "1 N at 1.02 Å, facing 2 F at 2.23 Å (N–H···F 124°)", "Ga": "6 F (2 at 1.84 and 4 at 1.91 Å) [GaF₆ octahedron]", "F1": "1 Ga at 1.84 Å", "F2": "2 Ga at 1.91 Å (150° apart)"}, "shortest_distances_of_other_pairs_Å": {"Ga–Ga": 3.69}, "lowest_mixture_of_other_formulas": [{"formula": "NH4HF2", "space_group": "Pmna", "share_of_atoms": 0.4, "formation_energy_eV_per_atom": -1.183, "structure_is_from": "the Materials Project"}, {"formula": "Ga(NH3)F3", "space_group": "Aem2", "share_of_atoms": 0.4, "formation_energy_eV_per_atom": -1.745, "structure_is_from": "the Materials Project"}, {"formula": "GaF3", "space_group": "R-3c", "share_of_atoms": 0.2, "formation_energy_eV_per_atom": -2.944, "structure_is_from": "the Materials Project"}], "energy_above_that_mixture_meV_per_atom": -9}, "notes_on_the_results": {"notes": ["A learned potential took the relaxation's first steps, and DFT finished it. Its relaxation looked for no distortion of lower symmetry, except any that an order of spins or orbitals brings. A separate calculation of its harmonic phonons, in the same method, gave an imaginary mode. That may mean that the crystal would distort at 0 K. These values are for the structure as given.", "Through its 6 F, Ga shares corners with 4 Ga (Ga–F–Ga 150°). That count leaves out N.", "The strongest bonds, judged by their lengths, form layers and separate NH₄ groups, and the shortest contact between those is H–F at 2.23 Å. Between atoms other than H it is F–F at 2.65 Å.", "The formation energy is relative to N₂ molecules, H₂ molecules, α-Ga and F₂ molecules.", "The crystal lies 26 meV per atom above another structure of this formula, one built by analogy with a form of NH₄AlF₄, in space group P4_2/mbc. That structure has a formation energy of −1.795 eV per atom and 8.5 Å³ per atom, and is listed with 40 atoms in its primitive cell. On its own mesh of k-points, that structure's gap is 6.6 eV in r²SCAN+rVV10.", "The relaxed crystal is itself among the listed phases, one from the Materials Project, and the Materials Project or the COD lists a sample in its space group.", "No moments survive from a start with parallel spins.", "The band gap is direct, at Γ."]}, "run_times": {"relaxation_and_ground_state": ["r²SCAN+rVV10 single point (20 atoms, 75 k-points, spin-polarised): 13 s on 4 vCPUs (AMD EPYC).", "r²SCAN+rVV10 relaxation, 2 runs (20 atoms): 7 s (200 k-points, 2 steps) and 10 s (75 k-points, 8 steps) on 16 vCPUs (AMD EPYC).", "r²SCAN+rVV10 single point with band energies (20 atoms, 75 k-points, bands at 38 k-points): 6 s on 16 vCPUs (AMD EPYC).", "r²SCAN+rVV10 single point with band energies (20 atoms, 75 k-points, bands at 10 k-points): 10 s on 4 vCPUs (AMD EPYC).", "Together these used 7.7 vCPU-minutes."]}}